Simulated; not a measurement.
{"formula": "NaBi2US6", "space_group": "R3", "property": "electric field gradients and quadrupole couplings", "method": {"name": "r²SCAN+rVV10", "program": "dft", "known_error": "In our tests on 74 crystals, none a known magnet or with a U, 83 quadrupole couplings lay typically 10% from the measured ones, but small ones can be far off, and in four salts with nearly degenerate d orbitals Fe's Mössbauer splittings were mostly 1.6 to 3 times too large."}, "notes": ["The gradients are for atoms at rest. Vzz is the tensor's principal value of largest size. A coupling is the size of eQVzz/h, for the isotope's tabulated quadrupole moment Q (Stone, IAEA, INDC(NDS)-0833, 2021, and for Bi arXiv:2503.19488). A site's number counts its element's sites in the structure's order. The gradients are calculated with harder PAW data than usual, which can change the gradients at elements other than Bi by about a tenth.", "Spin–orbit coupling is left out, which can move the gradients at and beside Bi and U. In our tests it moved some heavy elements' by next to nothing, and Bi's in Bi₂Se₃ by over half.", "The gradients are those of the magnetic state, whose order, uneven filling of the orbitals or slight distortion can give a site a gradient or an asymmetry that the structure's symmetry forbids. Where it makes a site's atoms differ, the largest is given. An NQR line leaves out the hyperfine field of that order, which would split it.", "The remaining notes are on the crystal's structure and ground state.", "A partly filled 5f shell has several states in r²SCAN, and a calculation can end in one that is up to 0.1 eV per atom above the lowest, with another gap and another ranking of the magnetic orders.", "The ground state's moments on uranium are the spins alone, without the orbital moments that spin–orbit coupling brings. The real moments on uranium, and their order, may be quite different, or they may vanish.", "r²SCAN puts the filled 5f levels of uranium too high and the empty ones too low, so the real gap may be much wider than r²SCAN's.", "The ground state's two gaps alone don't show whether spin–orbit coupling has inverted the bands.", "With spin–orbit coupling a gap in r²SCAN+rVV10 is usually too narrow, unless the bands are inverted, so it needn't be nearer the real one than the gap without.", "r²SCAN+rVV10 can choose the wrong magnetic order, or give one to a crystal that really has none."], "caution": "The crystal's structure or ground state is in some doubt; see the notes after the results.", "structure": {"cell": {"a": 6.979, "c": 18.47}, "sites": [["Na", "3a", 0, 0, 0], ["Bi", "3a", 0, 0, 0.1995], ["Bi", "3a", 0, 0, 0.707], ["U", "3a", 0, 0, 0.5108], ["S", "9b", 0.0036, 0.6349, 0.7704], ["S", "9b", 0.0409, 0.3754, 0.2678]], "relaxed_in": "r²SCAN+rVV10", "starting_structure": "a calculated one from the Alexandria database"}, "values": {"sites": {"Na": {"Vzz_1e21_V_per_m2": 0.31, "asymmetry": 0.0, "isotope": "23Na", "quadrupole_coupling_size_MHz": 0.782, "highest_NQR_line_MHz": 0.391}, "Bi1": {"Vzz_1e21_V_per_m2": -6.45, "asymmetry": 0.0, "Vzz_axis": "along c", "isotope": "209Bi", "quadrupole_coupling_size_MHz": 65.8, "highest_NQR_line_MHz": 11.0}, "Bi2": {"Vzz_1e21_V_per_m2": 0.61, "asymmetry": 0.0, "Vzz_axis": "along c", "isotope": "209Bi", "quadrupole_coupling_size_MHz": 6.19, "highest_NQR_line_MHz": 1.03}, "U": {"Vzz_1e21_V_per_m2": null}, "S1": {"Vzz_1e21_V_per_m2": 6.72, "asymmetry": 0.67, "isotope": "33S", "quadrupole_coupling_size_MHz": 11.3, "highest_NQR_line_MHz": 6.05}, "S2": {"Vzz_1e21_V_per_m2": 8.0, "asymmetry": 0.36, "isotope": "33S", "quadrupole_coupling_size_MHz": 13.4, "highest_NQR_line_MHz": 6.85}}}, "ground_state": {"method": "r²SCAN+rVV10", "program": "dft", "energy_above_hull_meV_per_atom": 52, "magnetic_order": "ferromagnetic", "kind_of_order_is_decided_in_this_method": false}, "notes_on_the_results": {"notes": ["In 10²¹ V/m², Vzz comes out as +2.57 (asymmetry 0.00) at U. That isn't given as a value, since the f shell may be partly filled, and this calculation can't be relied on for which of its orbitals are filled.", "By Löwdin's projections, Bi1's p orbital along the axis of Vzz holds 0.72 electrons, and the two across it 0.69 each on average; Bi2's p orbital along the axis of Vzz holds 0.68 electrons, and the two across it 0.70 each on average. These counts move charge from anions to cations, so they compare only between sites with like neighbours, and to about 0.03 electron. In our tests an imbalance of under 0.2 electron followed the gradient poorly.", "The remaining notes are on the crystal's structure and ground state.", "The magnetic order is undecided, since the lowest states are too close to rank with confidence.", "The gap depends on the order: in r²SCAN+rVV10 and on the same k-points, another state, with opposed spins and no net moment, has a gap that is 0.06 eV wider."]}, "run_times": {"this_property": ["r²SCAN+rVV10 single point with electric field gradients (10 atoms, 200 k-points, spin-polarised, 800 eV cutoff): 2.6 min on 16 vCPUs (Intel Xeon).", "r²SCAN+rVV10 single point (10 atoms, 200 k-points, spin-polarised): 57 s on 16 vCPUs (Intel Xeon).", "Together these used 57 vCPU-minutes."]}}